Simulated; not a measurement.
{"formula": "CuZn2AlS4", "space_group": "I-42m", "property": "point defect", "of": {"defect": "Zn on Al's site"}, "method": {"name": "r²SCAN supercell at one k-point, searched from several starting structures in PBEsol, corrected for its size, and set against HSE06's band edges", "program": "VASP 6.6.1, with our DFT code for the band edges and the permittivity, and pydefect 0.10.1 for the correction", "known_error": "This sort of defect wasn't checked systematically, but donors' levels deeper than 0.1 eV were 0.4 eV from measured ones on average, and anion vacancies' 0.6 eV, and localised holes were up to 0.8 eV too deep; formation energies were 0.5 eV off for Schottky and Frenkel pairs, nearly all in halides, and a like calculation of neutral oxygen vacancies was 0.8 eV off."}, "notes": ["Charges from +1 to −1 were calculated, in a supercell of 48 atoms whose images lie 10.0 Å apart. There, at one mean-value k-point, away from Γ, VASP relaxed six defect structures with PBEsol, and then, with r²SCAN, the best at each charge that the defect held. A relaxation stops, often at its first step in the second functional, once it is predicted to gain under 4 meV more in the first or 8 meV in the second, and that gain is counted. One that runs out of steps may have up to 50 meV left. The size correction (after Kumagai and Oba) uses a static permittivity of 8.3.", "The remaining notes are on the crystal's structure and ground state.", "r²SCAN puts Cu's and Ag's filled d levels too high, so such a compound's gap is typically 0.6 to 1.1 eV too narrow, and can close."], "caution": "Some of these results are doubtful; see the notes after them.", "values": {"host_band_gap_eV": 3.08, "stable_charges": [0, -1], "further_charges_may_be_stable": true, "transition_levels": [{"charges": "0/-1", "above_valence_band_eV": 0.55, "below_conduction_band_eV": 2.54, "kind": "hole localised at the defect"}], "formation_energy_with_fermi_level_at_valence_band_top_eV": {"0": 0.83, "-1": 1.38}, "formation_energy_with_fermi_level_in_mid_gap_eV": -0.16, "growth_for_these_energies": {"favours_the_defect": "most", "chemical_potentials_from_elements_at_0_K_eV": {"Zn": -1.45, "Al": -2.75}, "in_equilibrium_with": ["solid ZnS from the Materials Project", "solid Cu₃AlS₄ from our own calculations"]}, "opposite_growth": {"chemical_potentials_from_elements_at_0_K_eV": {"Zn": -0.66, "Al": -1.27}, "in_equilibrium_with": ["elemental Cu", "solid ZnAl₂S₄ from the Materials Project"], "adds_to_formation_energy_eV": 0.69}, "unpaired_electrons": {"0": 1, "-1": 0}}, "structure": {"cell": {"a": 5.343, "c": 10.63}, "sites": [["Cu", "2a", 0, 0, 0], ["Zn", "4d", 0, 0.5, 0.25], ["Al", "2b", 0, 0, 0.5], ["S", "8i", 0.2463, 0.2463, 0.3786]], "relaxed_in": "r²SCAN", "starting_structure": "a calculated one, made by putting other elements into a structure from the Materials Project or the Crystallography Open Database and relaxing it with the learned potential PET-OMat"}, "ground_state": {"method": "r²SCAN", "program": "our DFT code", "energy_above_hull_meV_per_atom": 1, "magnetic_order": "none"}, "notes_on_the_results": {"notes": ["Aligned by the mean electrostatic potential, HSE06's valence-band top lies 0.75 eV below r²SCAN's, and its conduction-band bottom 0.12 eV above r²SCAN's, whose gap is 2.21 eV with the supercell's settings. Unless it is said below, a deep level stays put while those edges move, so its depth changes by that edge's shift.", "At the level (0/−1) the hole is localised on and around one Cu (one with 4 S neighbours). Its energy is taken from the orbital that it empties, in the distorted cell with that orbital filled, since r²SCAN would spread it out, and moves with the valence-band top from r²SCAN to HSE06. In our tests holes that spread this far over their neighbours came out 0.2 to 0.3 eV too deep in a cell of the usual size. It isn't known whether the defect can turn positive, since no starting structure put a second hole into the first one's distortion.", "At a charge of −1, it has 4 S at 2.32 Å, where Al had 4 S at 2.26 Å. At a charge of 0 the defect has the localised hole. 30% of its orbital is on one Cu, with 28% on another Cu and 6% on one S, up to 6.5 Å away. The first Cu's 4 bonds to S, of 2.28 to 2.32 Å, change by between −0.01 and +0.02 Å.", "The following capture's numbers are only for information, and aren't settled, since the carrier is loosely trapped, and in GaN such a one's emission came out 0.8 eV too low. At a charge of 0 the defect can capture an electron from the conduction-band bottom, which frees 2.53 eV. The atoms then move, by 0.9 amu^½ Å in mass-weighted distance, and give 0.13 eV to phonons, so the emission peaks at 2.41 eV. Of that relaxation, 0.09 eV is the correction for the cell's size, mostly for the ions' polarisation beyond it. The motion and its forces are only those within the cell. They relax too little within the cell for the phonons' energy to be told from noise, but by a classical estimate the band is 0.19 eV wide at half its height at 300 K. As it came, that energy is 31 meV, for a Huang–Rhys factor of 4.2, which is only for information. The two states' parabolas cross 11.2 eV up, which is the classical barrier to capture without light. Any error in HSE06's gap passes into these energies.", "With the Fermi level less than 1.70 eV below the conduction-band bottom its energy is below zero, so it would form until it had pushed the Fermi level back.", "Only the nearest neighbours are listed, so longer bonds may be left out. HSE06 often makes so wide a gap too narrow, by a few tenths of an eV or, in the widest, by over 2 eV, so levels may lie further from one edge or both than is given, and one just inside the true gap may be missed. The edges' error also passes into the formation energies of charged states, and of those with a shallow or localised carrier."]}, "run_times": {"this_property": ["Our DFT code, r²SCAN single point (8 atoms, 75 k-points): 4 s on 4 vCPUs (AMD EPYC).", "Our DFT code, HSE06 single point (8 atoms, 75 k-points): 24 s on 16 vCPUs (AMD EPYC).", "Our DFT code, r²SCAN single point with band energies (8 atoms, 147 k-points, bands at 4 k-points): 7 s on 4 vCPUs (AMD EPYC).", "Our DFT code, r²SCAN DFPT Γ-point phonons, permittivity and Born charges with their ground state (8 atoms, 5×5×5 k-mesh, further k-points of its own for the field's response): 45 s on 4 vCPUs (AMD EPYC 9R45).", "pydefect, finite-size charge corrections, 10 runs: 2 to 3 s each on 4 vCPUs (AMD EPYC), summing to 27 s.", "Its runs, timed or not, include those on the perfect crystal, and any on an element, but not those behind its hull of competing phases."]}}